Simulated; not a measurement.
{"formula": "CaIrO4", "space_group": "P2_1", "property": "a calculation that gave no result", "of": {"calculation": "the phonons' Boltzmann equation", "settings": {"functional": "r2SCAN", "temperature": 300, "grain": 100}}, "method": {"name": "the phonons' Boltzmann equation, for the crystal as relaxed in r²SCAN", "program": "dft"}, "notes": ["The remaining notes are on the crystal's structure and ground state.", "Without a U, r²SCAN can turn an insulating oxide or halide with moments into a metal.", "The magnetic orders were compared without spin–orbit coupling, which is strong on Ir, and can change which is lowest.", "r²SCAN can give a metal moments that are too large, or that the real one lacks, and can choose the wrong order."], "caution": "The crystal's structure or ground state is in some doubt; see the notes after the results.", "structure": {"cell": {"a": 5.324, "b": 4.898, "c": 5.753, "beta": 101.96}, "sites": [["Ca", "2a", 0.2466, 0, 0.0677], ["Ir", "2a", 0.2475, 0.5602, 0.5005], ["O", "2a", 0.0219, 0.87, 0.382], ["O", "2a", 0.1437, 0.4235, 0.191], ["O", "2a", 0.3536, 0.7079, 0.8014], ["O", "2a", 0.4805, 0.2564, 0.616]], "relaxed_in": "r²SCAN", "starting_structure": "a calculated one from the Alexandria database"}, "ground_state": {"method": "r²SCAN", "program": "dft", "energy_above_hull_meV_per_atom": 55, "magnetic_order": "antiferromagnetic"}, "notes_on_the_results": {"notes": ["The conductivity isn't settled, since in 1 of the first 2 pairs of displaced supercells the electrons settled with other magnetic moments than the crystal's at rest. The supercells have other k-points and another smearing than the ground state, which can change a metal's moments too.", "The remaining notes are on the crystal's structure and ground state.", "The crystal's relaxation began in space group P2_1/c with 12 atoms in the primitive cell, and didn't keep that symmetry.", "The pattern of the opposed spins is in doubt, since the order that was lowest in rougher runs seems to lack a change of structure by which the ground state gained.", "Spin–orbit coupling takes the ground state's density of states at the Fermi level from 0.14 to 0.09 per eV per atom."]}, "run_times": {"this_calculation": ["Drawing of randomly displaced supercells: 3 s on 4 vCPUs (AMD EPYC).", "r²SCAN single point, 4 runs (spin-polarised): from 57 s (72 atoms, 18 k-points) to 2.2 min (120 atoms, 12 k-points) on 16 vCPUs (AMD EPYC), summing to 6.2 min.", "Together these used 99 vCPU-minutes."]}}